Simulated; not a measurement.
{"formula": "CuV2O6", "space_group": "C2/m", "property": "magnetic ground state among collinear orders", "method": {"name": "r²SCAN+U (U = 3 eV on Cu and 1 eV on V)", "program": "dft", "known_error": "It can choose the wrong order, or give one to a crystal that really has none, and on three antiferromagnets of divalent Cu in our tests, r²SCAN with a U made the strongest coupling 1.3 to 1.9 times the measured one. Its competing phases and elements may have used one too. Put on one zero, their energies agreed within 0.13 meV per atom in nine of ten, but about one magnetic run in fifty ended in another state."}, "notes": ["The moments are spins alone, and a site's is that within a sphere whose radius is about 0.4 of its atom's shortest bond.", "A label such as O1 counts that element's sites, in the structure's order.", "In our tests on ten oxides and oxychlorides of divalent Cu, the gap in r²SCAN with a U missed measured ones by 0.4 eV on average, and was from 1.0 too narrow to 0.4 too wide."], "caution": "Some of these results are doubtful; see the notes after them.", "structure": {"cell": {"a": 9.199, "b": 3.511, "c": 6.501, "beta": 109.41}, "sites": [["Cu", "2a", 0, 0, 0], ["V", "4i", 0.1968, 0, 0.6624], ["O", "4i", 0.035, 0, 0.73], ["O", "4i", 0.3042, 0, 0.4291], ["O", "4i", 0.3444, 0, 0.8917]], "relaxed_in": "r²SCAN+U (U = 3 eV on Cu and 1 eV on V)", "starting_structure": "a calculated one from the Alexandria database"}, "values": {"magnetic_order": "antiferromagnetic", "kind_of_order_is_decided_in_this_method": true, "net_moment_μB_per_formula_unit": 0.0, "site_moments_μB": {"Cu": [0.72, -0.72], "O1": [0.05, -0.05]}, "list_of_orders": [{"order": "the ground state's order (spins opposed in none of the Cu–Cu pairs at 3.51 Å, all at 4.92 Å and all at 6.50 Å)", "energy_meV_per_magnetic_atom": -2.5}, {"order": "spins opposed in none of the Cu–Cu pairs at 3.51 Å, none at 4.92 Å and all at 6.50 Å", "energy_meV_per_magnetic_atom": -1.8}, {"order": "spins opposed in half of the Cu–Cu pairs at 3.51 Å, 3/4 at 4.92 Å and all at 6.50 Å", "energy_meV_per_magnetic_atom": -1.7}, {"order": "spins opposed in half of the Cu–Cu pairs at 3.51 Å, 1/4 at 4.92 Å and all at 6.50 Å", "energy_meV_per_magnetic_atom": -1.3}, {"order": "spins opposed in all of the Cu–Cu pairs at 3.51 Å, half at 4.92 Å and all at 6.50 Å", "energy_meV_per_magnetic_atom": -0.8}, {"order": "parallel spins", "energy_meV_per_magnetic_atom": 0}]}, "ground_state": {"method": "r²SCAN+U", "program": "dft", "energy_above_hull_meV_per_atom": 1}, "notes_on_the_results": {"notes": ["By their coarse meshes of k-points, the list's energies can be several meV off.", "Spins are parallel out to 3.51 Å, and opposed in all of the Cu–Cu pairs at 4.92 Å and in all at 6.50 Å.", "This is the lowest state found from 13 collinear starts. The list's distances and energies, per Cu, are from rougher runs with fewer k-points, on the structure relaxed from parallel spins. With the full k-points, and relaxed only where that promised a gain, this state lies 2.5 meV per Cu below parallel spins. Relaxing this order promised next to no gain, so its structure is the one to which the parallel start relaxed. The list leaves out further states, from −0.9 up.", "The electrons with a U may settle in several states, and this is the lowest that a search found in this cell."]}}